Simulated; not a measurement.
{"formula": "Y3ReO8", "space_group": "P2_1/c", "property": "electric field gradients and quadrupole couplings", "method": {"name": "r²SCAN", "program": "dft", "known_error": "In our tests on 74 crystals, 83 quadrupole couplings of various elements lay typically 10% from the measured ones, and within 25% four times in five, though small ones can be far off."}, "notes": ["The gradients are for atoms at rest. Vzz is the tensor's principal value of largest size. A coupling is the size of eQVzz/h, for the isotope's tabulated quadrupole moment Q (Stone, IAEA, INDC(NDS)-0833, 2021). A site's number counts its element's sites in the structure's order. The gradients are calculated with harder PAW data than usual, which can change the gradients at elements other than Re by about a tenth.", "Spin–orbit coupling is left out, which can move the gradients at and beside Re. In our tests it moved some heavy elements' by next to nothing, and Bi's in Bi₂Se₃ by over half.", "The remaining notes are on the crystal's structure and ground state.", "The gap in r²SCAN is typically 20 to 30% too narrow, by our tests."], "caution": "Some of these results are doubtful; see the notes after them.", "values": {"sites": {"Y1": {"Vzz_1e21_V_per_m2": -11.4, "asymmetry": 0.48}, "Y2": {"Vzz_1e21_V_per_m2": -9.85, "asymmetry": 0.28}, "Y3": {"Vzz_1e21_V_per_m2": 6.27, "asymmetry": 0.29}, "Re": {"Vzz_1e21_V_per_m2": 12.2, "asymmetry": 0.76, "Vzz_axis": "at 75° to its shortest bond (to O)", "isotope": "187Re", "quadrupole_coupling_size_MHz": 572, "highest_NQR_line_MHz": 157}, "O1": {"Vzz_1e21_V_per_m2": 1.95, "asymmetry": 0.98, "isotope": "17O", "quadrupole_coupling_size_MHz": 1.2, "highest_NQR_line_MHz": 0.319}, "O2": {"Vzz_1e21_V_per_m2": 2.8, "asymmetry": 0.86, "isotope": "17O", "quadrupole_coupling_size_MHz": 1.73, "highest_NQR_line_MHz": 0.468}, "O3": {"Vzz_1e21_V_per_m2": -3.76, "asymmetry": 0.01, "isotope": "17O", "quadrupole_coupling_size_MHz": 2.33, "highest_NQR_line_MHz": 0.698}, "O4": {"Vzz_1e21_V_per_m2": -1.24, "asymmetry": 0.55, "isotope": "17O", "quadrupole_coupling_size_MHz": 0.77, "highest_NQR_line_MHz": 0.22}, "O5": {"Vzz_1e21_V_per_m2": -1.25, "asymmetry": 0.9, "isotope": "17O", "quadrupole_coupling_size_MHz": 0.777, "highest_NQR_line_MHz": 0.209}, "O6": {"Vzz_1e21_V_per_m2": 2.37, "asymmetry": 0.97, "isotope": "17O", "quadrupole_coupling_size_MHz": 1.47, "highest_NQR_line_MHz": 0.39}, "O7": {"Vzz_1e21_V_per_m2": 1.59, "asymmetry": 0.73, "isotope": "17O", "quadrupole_coupling_size_MHz": 0.983, "highest_NQR_line_MHz": 0.272}, "O8": {"Vzz_1e21_V_per_m2": 2.76, "asymmetry": 0.29, "isotope": "17O", "quadrupole_coupling_size_MHz": 1.71, "highest_NQR_line_MHz": 0.505}}}, "structure": {"cell": {"a": 7.203, "b": 5.998, "c": 14.389, "beta": 111.35}, "sites": [["Y", "4e", 0.1069, 0.1893, 0.1667], ["Y", "4e", 0.3385, 0.7003, 0.0548], ["Y", "4e", 0.4054, 0.7421, 0.2981], ["Re", "4e", 0.179, 0.2452, 0.41], ["O", "4e", 0.0241, 0.1978, 0.9805], ["O", "4e", 0.0324, 0.7039, 0.7132], ["O", "4e", 0.121, 0.553, 0.9113], ["O", "4e", 0.2512, 0.5443, 0.4043], ["O", "4e", 0.312, 0.0281, 0.673], ["O", "4e", 0.3323, 0.1474, 0.33], ["O", "4e", 0.3521, 0.5282, 0.6576], ["O", "4e", 0.4147, 0.195, 0.5197]], "relaxed_in": "r²SCAN", "starting_structure": "a measured one from the Crystallography Open Database"}, "ground_state": {"method": "r²SCAN", "program": "dft", "energy_above_hull_meV_per_atom": 0, "magnetic_order": "none"}, "notes_on_the_results": {"notes": ["By Löwdin's projections, Re's d orbitals hold 4.49 electrons, and dxy + dx²−y² − (dxz + dyz)/2 − dz² is +0.04, with z along the axis of Vzz. These counts move charge from anions to cations, so they compare only between sites with like neighbours, and to about 0.03 electron. A positive imbalance makes Vzz more positive, but uneven p orbitals, which aren't counted, often outweigh it.", "Where the asymmetry is near 1, Vzz's sign and axis say little.", "The remaining notes are on the crystal's structure and ground state.", "Learned potentials relaxed some other structures of this formula and put them higher, and DFT didn't calculate them, so one may still be lower."]}, "run_times": {"this_property": ["r²SCAN single point with electric field gradients (48 atoms, 64 k-points, 800 eV cutoff): 61 s on 16 vCPUs (AMD EPYC).", "r²SCAN single point (48 atoms, 64 k-points): 44 s on 16 vCPUs (AMD EPYC).", "Together these used 28 vCPU-minutes."]}}